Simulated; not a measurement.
{"formula": "ThOs4As12", "space_group": "Im-3", "property": "band gap", "method": {"name": "HSE06, without phonons or spin–orbit coupling, but for the values that name the coupling", "program": "dft"}, "notes": ["The change that spin–orbit coupling makes to the gap is from HSE06 made self-consistent with it."], "values": {"band_gap_eV": 0.71, "gap_type": "indirect", "valence_top_at": "Γ", "conduction_bottom_at": "N", "least_direct_gap_eV": 1.13, "least_direct_gap_at": "Γ", "band_gap_with_spin_orbit_eV": 0.64, "least_direct_gap_with_spin_orbit_eV": 0.87}, "structure": {"cell": {"a": 8.56}, "sites": [["Th", "2a", 0, 0, 0], ["Os", "8c", 0.25, 0.25, 0.25], ["As", "24g", 0, 0.1487, 0.347]], "relaxed_in": "r²SCAN", "starting_structure": "a calculated one from the Materials Project"}, "ground_state": {"method": "r²SCAN", "program": "dft", "energy_above_hull_meV_per_atom": 0, "band_gap_eV": 0.58, "band_gap_with_spin_orbit_eV": 0.53, "magnetic_order": "none"}, "notes_on_the_results": {"on_the_method": {"known_error": "In our tests on 13 compounds of Ru, Rh or Os without moments, to which it gave under 2.3 eV, HSE06's gap was always wider than the measured one, by 0.35 eV on average."}}, "run_times": {"this_property": ["HSE06 single point (17 atoms, 4×4×4 k-mesh): 38 s on 16 vCPUs (AMD EPYC).", "HSE06 single point with band energies (17 atoms, 3×3×3 k-mesh, bands at 1 k-point): 30 s on 16 vCPUs (AMD EPYC).", "HSE06+SOC single point with band energies (17 atoms, 3×3×3 k-mesh, bands at 1 k-point): 5.9 min on 16 vCPUs (AMD EPYC).", "Together these used 1.9 vCPU-hours."]}}